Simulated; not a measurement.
{"formula": "BaAgTaS4", "space_group": "P2_1/m", "property": "effective masses", "method": {"name": "r²SCAN+rVV10 without spin–orbit coupling or phonons, as the bare bands' conductivity masses, averaged over each edge's carriers at 300 K", "program": "The DFT code and BoltzTraP2 26.3.1", "known_error": "In our tests against HSE06 with spin–orbit coupling, r²SCAN's mean masses were 8% off for the electrons of 12 semiconductors and 13% off for the holes of nine, which were mostly too light."}, "notes": ["A carrier's mass is the harmonic mean over directions.", "The distance to the next band is the least at one k-point, among the states within 0.1 eV of the edge.", "Spin–orbit coupling on its heavy atoms can change the masses markedly.", "Coordinates of k are in the reciprocal axes of the conventional cell.", "The remaining notes are on the crystal's structure and ground state.", "r²SCAN+rVV10 puts Cu's and Ag's filled d levels too high, so such a compound's gap is typically 0.6 to 1.1 eV too narrow, and can close."], "values": {"electron_mass_mₑ": 2.3, "electron_masses_by_direction_mₑ": {"along b": 1.7, "at 3° from [101]": 2.1, "at 22° from a": 4.0}, "electron_density_of_states_mass_mₑ": 3.5, "effective_density_of_conduction_states_at_300_K_per_cm3": 1.6e+20, "conduction_bottom_at": "near k = (0.12, 0, −0.21)", "distance_to_the_next_conduction_band_eV": 0.03, "hole_mass_mₑ": 1.7, "hole_masses_by_direction_mₑ": {"at 7° from the normal to the bc plane": 1.0, "along b": 2.2, "at 7° from c": 3.0}, "hole_density_of_states_mass_mₑ": 2.7, "effective_density_of_valence_states_at_300_K_per_cm3": 1.1e+20, "valence_top_at": "near k = (0.5, 0.08, 0)", "distance_to_the_next_valence_band_eV": 0.0}, "structure": {"cell": {"a": 6.109, "b": 7.137, "c": 8.509, "beta": 104.92}, "sites": [["Ag", "2e", 0.2174, 0.25, 0.3802], ["Ba", "2e", 0.2552, 0.25, 0.92], ["Ta", "2e", 0.7017, 0.25, 0.3144], ["S", "2e", 0.8604, 0.25, 0.0973], ["S", "2e", 0.9543, 0.25, 0.5619], ["S", "4f", 0.4649, -0.0007, 0.2714]], "relaxed_in": "r²SCAN+rVV10", "starting_structure": "a calculated one from the Alexandria database"}, "ground_state": {"method": "r²SCAN+rVV10", "program": "dft", "energy_above_hull_meV_per_atom": 68, "magnetic_order": "none"}, "run_times": {"this_property": ["r²SCAN+rVV10 single point with band energies, 6 runs (14 atoms, 24 k-points): from 9 s (bands at 39 k-points) to 25 s (bands at 320 k-points) on 16 vCPUs (AMD EPYC), summing to 1.7 min.", "r²SCAN+rVV10 single point with band energies (14 atoms, 24 k-points, bands at 2 k-points): 11 s on 4 vCPUs (AMD EPYC).", "BoltzTraP2, band interpolation and Boltzmann transport (14 atoms, 8 bands, 592 irreducible k-points): 17 s on 4 vCPUs (Intel Xeon).", "Together these used 29 vCPU-minutes."]}}